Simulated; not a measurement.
{"formula": "Ba3InAs3", "space_group": "Pnma", "property": "band gap under pressure", "method": {"name": "r²SCAN+rVV10, from cells of slightly less and more volume with the shape and atoms relaxed, at 0 K", "program": "dft", "known_error": "In our tests of r²SCAN on nine mostly stiff crystals without moments, the gap's dE/d ln V was on average 1.0 eV from the measured one and its dE/dP 7 meV per GPa, though a soft crystal's error per GPa can be many times that."}, "caution": "Some of these results are doubtful; see the notes after them.", "values": {"gap_slope_with_pressure_meV_per_GPa": -23.9, "gap_slope_with_log_volume_eV": 0.81, "least_direct_gap_slope_with_log_volume_eV": 0.81, "hydrostatic_bulk_modulus_GPa": 34.1}, "structure": {"cell": {"a": 13.985, "b": 4.617, "c": 14.43}, "sites": [["Ba", "4c", 0.0805, 0.25, 0.108], ["Ba", "4c", 0.2773, 0.25, 0.3001], ["Ba", "4c", 0.3641, 0.25, 0.0012], ["In", "4c", 0.0548, 0.25, 0.7031], ["As", "4c", 0.042, 0.25, 0.3507], ["As", "4c", 0.087, 0.25, 0.8853], ["As", "4c", 0.2336, 0.25, 0.628]], "relaxed_in": "r²SCAN+rVV10", "starting_structure": "a measured one from the Crystallography Open Database"}, "ground_state": {"method": "r²SCAN+rVV10", "program": "dft", "energy_above_hull_meV_per_atom": 0, "band_gap_eV": 0.75, "magnetic_order": "none"}, "notes_on_the_results": {"notes": ["With 2% less and more volume (steps of 0.02 in ln V), and the shape and atoms relaxed, the pressure changes by +0.71 and −0.65 GPa, which is a bulk modulus of 34.1 GPa. Each 1% of volume changes a by 0.38%, b by 0.21% and c by 0.41%.", "The r²SCAN+rVV10 gap changes by −17 meV when squeezed and by +15 meV when stretched, so dE/d ln V is 0.81 eV and dE/dP is −23.9 meV per GPa.", "The gap stays direct, so the least direct gap has nearly the same slope.", "A slope of under 1 eV in the volume is within the method's error, so even its sign is unsure.", "The remaining notes are on the crystal's structure and ground state.", "An estimate puts this formula's other structure higher. It rests on a stored DFT result in the DFT code's r²SCAN, shifted by a fit to the scale of the DFT code's r²SCAN+rVV10. Only the shift depends on a structure that a learned potential relaxed.", "At its size, the gap in r²SCAN+rVV10 is typically 20 to 40% too narrow, by our tests, and can be under half the real one."]}, "run_times": {"this_property": ["r²SCAN+rVV10 relaxation in a fixed cell, 6 runs (28 atoms, 40 k-points): from 27 s (3 steps) to 72 s (4 steps) on 16 vCPUs (AMD EPYC), summing to 4.8 min.", "r²SCAN+rVV10 single point with band energies, 3 runs (28 atoms, 32 k-points, bands at 21 k-points): 25 to 28 s each on 16 vCPUs (AMD EPYC), summing to 79 s.", "Together these used 99 vCPU-minutes."]}}